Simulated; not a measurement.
{"formula": "La2AsO2", "space_group": "I4/mmm", "property": "electric field gradients and quadrupole couplings", "method": {"name": "r²SCAN", "program": "dft", "known_error": "In our tests on 74 crystals, 83 quadrupole couplings of various elements lay typically 10% from the measured ones, and within 25% four times in five, though small ones can be far off."}, "notes": ["The gradients are for atoms at rest. Vzz is the tensor's principal value of largest size. A coupling is the size of eQVzz/h, for the isotope's tabulated quadrupole moment Q (Stone, IAEA, INDC(NDS)-0833, 2021)."], "caution": "Some of these results are doubtful; see the notes after them.", "structure": {"cell": {"a": 3.987, "c": 13.525}, "sites": [["La", "4e", 0, 0, 0.3429], ["As", "2a", 0, 0, 0], ["O", "4d", 0, 0.5, 0.25]], "relaxed_in": "r²SCAN", "starting_structure": "a calculated one from the Alexandria database"}, "values": {"sites": {"La": {"Vzz_1e21_V_per_m2": 4.05, "asymmetry": 0.0, "isotope": "139La", "quadrupole_coupling_size_MHz": 20.2, "highest_NQR_line_MHz": 4.32}, "As": {"Vzz_1e21_V_per_m2": -26.5, "asymmetry": 0.0, "Vzz_axis": "along c", "isotope": "75As", "quadrupole_coupling_size_MHz": 199, "highest_NQR_line_MHz": 99.6}, "O": {"Vzz_1e21_V_per_m2": 0.78, "asymmetry": 0.0, "isotope": "17O", "quadrupole_coupling_size_MHz": 0.482, "highest_NQR_line_MHz": 0.145}}}, "ground_state": {"method": "r²SCAN", "program": "dft", "energy_above_hull_meV_per_atom": 73, "magnetic_order": "none"}, "notes_on_the_results": {"notes": ["By Löwdin's projections, As's p orbital along the axis of Vzz holds 1.52 electrons, and the two across it 1.17 each on average. These counts move charge from anions to cations, so they compare only between sites with like neighbours, and to about 0.03 electron. In our tests such counts followed large changes of a gradient, but not always those of about 10%.", "At La and O, a coarser mesh of k-points may change the gradient by up to a quarter, or by 0.04 × 10²¹ V/m² where it is small."]}, "run_times": {"this_property": ["r²SCAN single point with electric field gradients, 2 runs (5 atoms): 27 s (1,728 k-points) and 49 s (3,888 k-points) on 4 vCPUs (Intel Xeon).", "r²SCAN single point (5 atoms, 800 k-points): 20 s on 4 vCPUs (Intel Xeon).", "Together these used 6.4 vCPU-minutes."]}}